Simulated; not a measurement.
{"formula": "Ba3In2O6", "space_group": "I4/mmm", "property": "barrier to an ion's migration", "of": {"ion": "Ba", "charge": 2, "mechanism": "vacancy", "path": "the easiest that leads in all three directions"}, "method": {"name": "r²SCAN in a supercell, on paths from nudged elastic bands in the learned potential PET-MAD", "program": "The DFT code, with UPET 0.3.1 and ASE 3.30 for the paths", "known_error": "For doubly charged ions in crystals without moments we have compared only four barriers with measurements, which plain r²SCAN missed by 0.1 to 0.3 eV, three of them too low; the highest of those barriers is about 2.7 eV."}, "notes": ["The barrier is the least energy, above the lowest form of one isolated vacancy, at which the hops that were found join into one network in three directions. The energy to make the vacancy, its binding to other defects, and zero-point motion are left out.", "The supercell has 99 atoms and repeats every 12.6 Å, with the crystal's lattice held. The vacancy is made by removing Ba²⁺, against a uniform background charge, so no polaron goes with it.", "The potential's own values and the size corrections come from structures that the learned potential PET-MAD relaxed and DFT didn't. The potential was trained on r²SCAN, and has no notion of charge.", "Each energy has its own size correction, for the strain between the defect and its periodic copies, which the potential finds in a cell of 198 atoms. By a sum over point charges, the charge's interaction with its copies makes the barrier too high by about 0.5 eV divided by the static permittivity, which wasn't calculated.", "An element's sites are numbered in the order in which the structure lists them.", "Fixed settings of the search for hops, unless a run says otherwise: BFGS relaxes the defect's forms to 0.015 eV/Å or for 150 steps, whichever comes first. A band starts with 5 to 9 images between its ends, and has springs of 1 eV/Å² and the improved tangent. FIRE moves it to 0.3 eV/Å or for 25 steps, and then, with its top image climbing and looser limits for the others, to 0.04 eV/Å or for 80 steps. A band that passes a resting place is split there. A top image that hasn't settled is then moved on its own, by BFGS. A hop is given up if its ends relax to other places, if over 0.12 eV/Å is left on its top image, or if an atom jumps over 2.2 Å between images. In a larger cell BFGS relaxes each form and saddle to 0.01 eV/Å or for 110 steps, with a saddle kept from moving along its band. Any band still running 120 minutes into the search is stopped, and so is any relaxation at 180 minutes.", "Fixed settings of DFT's correction of a hop: it takes up to 10 quasi-Newton steps, which start from the potential's force constants and move no atom over 0.2 Å. They end once the next is predicted to change the energy by under 0.02 eV, or 0.06 after the last that is allowed, and that change is added. A saddle whose first forces reach 0.15 eV/Å (rms) is also tested by a step off it, if any step is left.", "The remaining notes are on the crystal's structure and ground state.", "The gap of an oxide of Zn, Cd, In or tetravalent Sn in r²SCAN is often half the real one."], "caution": "Some of these results are doubtful; see the notes after them.", "structure": {"cell": {"a": 4.203, "c": 21.652}, "sites": [["Ba", "2a", 0, 0, 0], ["Ba", "4e", 0, 0, 0.1831], ["In", "4e", 0, 0, 0.3977], ["O", "4e", 0, 0, 0.3016], ["O", "8g", 0, 0.5, 0.084]], "relaxed_in": "r²SCAN", "starting_structure": "a measured one from the Crystallography Open Database"}, "values": {"barrier_in_all_three_directions_eV": 3.61, "hops_calculated_in_DFT": [{"between": "Ba2 and Ba1", "length_Å": 3.96, "direction": "along c", "saddle_above_the_lowest_form_eV": 3.61}], "neighbours_of_the_moving_ion": {"at_the_limiting_saddle": "4 O at 2.43 Å and 4 In at 3.16 Å", "nearest_other_atom_there": "O at 4.05 Å", "nearest_O_there_had_they_not_moved": "2.11 Å", "nearest_O_when_it_is_on_its_lattice_site": "8 at 2.78 Å"}, "size_correction_in_the_barrier_eV": -0.01, "by_the_learned_potential_alone": {"barrier_in_all_three_directions_eV": 3.64, "energies_along_the_limiting_hop_without_size_correction_eV": [0.0, 0.35, 1.39, 2.9, 3.65, 3.15, 1.95, 1.01, 0.71], "limiting_hop_bows_by_Å": 0.0}}, "ground_state": {"method": "r²SCAN", "program": "dft", "energy_above_hull_meV_per_atom": 0, "magnetic_order": "none"}, "notes_on_the_results": {"notes": ["As the potential relaxes it, without DFT, the vacancy is lowest at Ba2. It is 0.73 eV higher at Ba1.", "The path also needs 1 other kind of hop, with a lower saddle, which this calculation left to the potential.", "On the potential's vacancy and saddle, r²SCAN found forces of 0.09 eV/Å (rms). Relaxing them in r²SCAN moved atoms by up to 0.05 Å. That took 1 step for the vacancy and 1 step for the saddle.", "The easiest path, which crosses the crystal in the ab plane, takes 1.26 eV, by a calculation that rests partly on structures which only the potential relaxed.", "The potential's own barrier is rough, as any over 3 eV is, since a potential learns few cells that are so squeezed.", "In the supercell the potential has 1.32 eV for the saddle that limits its own easiest path, and on the same structures, with no atom moved, a second potential, PET-OMat, has 1.36 eV.", "The search follows a limited number of forms and hops, and can miss a lower path. Of 7 candidate hops, 4 were followed to a saddle."]}, "run_times": {"this_property": ["The learned potential PET-MAD, relaxations and nudged elastic bands for a vacancy's hops (98 atoms, at least 4 paths, minima and saddles relaxed again with 197 atoms): 2.8 min on 16 vCPUs (Intel Xeon).", "The learned potential PET-MAD, finite-difference Hessian to precondition DFT's steps, 2 runs (98 atoms): 85 s to 1.7 min each on 4 vCPUs.", "r²SCAN single point, 4 runs (98 atoms, 1 k-point, charged cell): 1.9 to 2.1 min each on 4 vCPUs (AMD EPYC), summing to 8.1 min.", "Together these used 89 vCPU-minutes."]}}